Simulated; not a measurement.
{"material": "amorphous Co₈₈B₁₂", "nominal_atomic_percent": {"B": 12.0, "Co": 88.0}, "how_its_cells_were_made": "The learned potential PET-OMat-S 1.0 cooled 4 melts of about 100 atoms (starting temperature 2600 K) at 71 to 73 K/ps, with its pressure corrected to DFT's, to 45% of their starting temperature, and then to 300 K in a few ps. VASP, in r²SCAN at one k-point, with collinear spin from a ferromagnetic start, then relaxed each glass's atoms and volume at 0 K. So fast a quench leaves more disorder than a real glass has, and the composition may really crystallise or unmix.", "cell": "Number 3 of 4. One cell's values scatter about the glass's.", "atoms_in_the_cell": {"B": 12, "Co": 88}, "structure": {"method": "A learned potential's quench, relaxed in r²SCAN by VASP.", "cubic_cell_side_angstrom": 10.093, "positions_angstrom": {"B": [[6.29, 5.58, 0.57], [2.34, 6.73, 4.63], [2.41, 4.23, 6.51], [5.51, 6.64, 4.47], [9.01, 1.12, 9.68], [9.84, 4.77, 2.33], [3.86, 4.22, 3.63], [9.53, 5.71, 0.82], [5.15, 0.27, 8.75], [0.76, 9.36, 3.84], [0.67, 8.07, 2.5], [7.59, 0.22, 5.73]], "Co": [[5.73, 4.5, 4.09], [0.45, 7.52, 4.61], [2.99, 7.36, 1.2], [7.88, 0.87, 3.87], [0.19, 6.27, 8.38], [2.33, 2.15, 1.21], [6.36, 4.97, 6.26], [1.82, 0.77, 3.02], [5.84, 9.6, 5.04], [2.21, 4.66, 4.52], [2.55, 2.43, 7.45], [6.04, 2.06, 5.06], [8.9, 6.88, 6.23], [3.37, 1.07, 9.55], [2.48, 8.39, 3.28], [1.57, 5.66, 0.15], [7.61, 5.98, 4.53], [8.28, 2.88, 0.46], [1.03, 5.82, 6.25], [4.17, 3.42, 5.68], [6.31, 0.79, 7.13], [2.33, 2.1, 5.02], [3.88, 8.92, 9.59], [7.68, 8.29, 4.34], [2.82, 4.46, 1.8], [3.85, 5.81, 5.92], [8.51, 1.91, 6.16], [0.35, 8.47, 7.12], [9.12, 2.64, 8.32], [4.05, 8.05, 5.03], [6.34, 6.47, 2.58], [7.54, 8.64, 6.74], [5.05, 2.09, 0.88], [3.71, 0.09, 1.72], [4.38, 7.05, 8.2], [9.35, 9.48, 2.56], [7.82, 4.79, 1.77], [0.59, 1.06, 6.88], [6.94, 3.2, 7.56], [1.17, 3.26, 3.03], [7.93, 3.58, 4.73], [8.99, 6.84, 2.66], [8.55, 7.66, 8.56], [4.62, 4.52, 7.85], [5.75, 0.67, 2.89], [2.92, 3.57, 9.53], [6.3, 8.6, 8.76], [0.5, 3.32, 5.93], [1.94, 7.8, 9.06], [5.92, 7.22, 6.35], [7.69, 0.96, 1.53], [8.61, 0.2, 7.85], [0.29, 9.57, 9.17], [2.58, 5.62, 8.1], [3.95, 2.37, 3.05], [0.1, 7.63, 0.59], [9.79, 5.09, 4.34], [8.28, 9.32, 0.11], [6.16, 3.79, 9.76], [1.33, 6.15, 2.69], [0.86, 4.03, 8.24], [5.4, 7.45, 0.57], [4.16, 5.55, 10.07], [0.43, 3.68, 0.64], [9.01, 2.86, 2.76], [7.16, 8.72, 2.12], [3.83, 0.24, 4.14], [4.05, 1.07, 6.28], [5.77, 9.85, 0.64], [4.93, 8.41, 2.82], [8.8, 4.65, 6.78], [0.08, 1.46, 4.34], [4.85, 2.29, 8.3], [8.48, 4.89, 9.27], [6.65, 2.81, 2.69], [5.14, 4.38, 1.83], [4.57, 9.11, 7.14], [6.92, 1.36, 9.32], [3.88, 6.21, 3.32], [6.5, 6.04, 8.56], [7.79, 6.95, 0.55], [2.48, 7.68, 6.71], [1.66, 9.5, 0.96], [0.04, 1.28, 1.32], [9.42, 9.6, 5.32], [1.95, 9.69, 5.45], [1.08, 1.69, 9.27], [2.38, 9.93, 7.84]]}}, "density": {"method": "The volume that VASP's r²SCAN gave after the learned potential's quench.", "known_error": "Against 31 measured amorphous metals it was 3% high on average, and its root-mean-square error in a change was 9%.", "g_per_cm3": 8.59}}